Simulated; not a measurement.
{"formula": "MgO", "space_group": "P4_2/mnm", "property": "relaxed structure and formation energy", "method": {"name": "r²SCAN", "program": "dft", "known_error": "On oxides and halides in our tests, it missed measured formation enthalpies by 0.07 eV per atom and volumes by 1% on average. Its competing phases and elements may have used any of our builds. Put on one zero, their energies agreed within 0.13 meV per atom in nine of ten, but about one magnetic run in fifty ended in another state."}, "notes": ["A learned potential took the relaxation's first steps, and DFT finished it. No distortion of lower symmetry was looked for, except any that an order of spins or orbitals brings, so the crystal may be unstable against one.", "The hull is built from a list of measured and predicted phases of these elements, in the same method. Most of those were relaxed by a learned potential and then loosely by DFT, which in a few left the potential's cell as it was.", "The formation energy is relative to hcp Mg and O₂ molecules.", "The gap in r²SCAN is typically 20 to 30% too narrow, by our tests."], "structure": {"cell": {"a": 5.499, "c": 3.267}, "sites": [["Mg", "4f", 0.1791, 0.1791, 0], ["O", "4g", 0.1836, 0.8164, 0]], "relaxed_in": "r²SCAN", "before_relaxation": {"source": "a calculated one from the Alexandria database", "space_group": "P4_2/mnm", "cell": {"a": 5.568, "c": 3.298}, "sites": [["Mg", "4f", 0.1789, 0.1789, 0], ["O", "4g", 0.1835, 0.8165, 0]]}}, "values": {"formation_energy_eV_per_atom": -2.833, "energy_above_hull_meV_per_atom": 140, "cohesive_energy_eV_per_atom": 5.11, "band_gap_eV": 4.16, "gap_is_direct": false, "least_direct_gap_eV": 4.17, "density_g_per_cm3": 2.71, "volume_Å3_per_atom": 12.34, "magnetic_order": "none", "dimensions_of_bonding": 3, "is_polar": false, "nearest_neighbours_Å": {"Mg–O": 1.95}, "neighbours": {"Mg": "4 O (2 at 1.95 and 2 at 1.99 Å) [MgO₄ tetrahedron, angles 91 to 114°]", "O": "4 Mg (2 at 1.95 and 2 at 1.99 Å)"}, "shortest_distances_of_other_pairs_Å": {"Mg–Mg": 2.79}, "lowest_mixture_of_other_formulas": [{"formula": "MgO2", "space_group": "Pa-3", "share_of_atoms": 0.75, "formation_energy_eV_per_atom": -1.87, "structure_is_from": "the Materials Project"}, {"formula": "Mg", "share_of_atoms": 0.25}], "energy_above_that_mixture_meV_per_atom": -1430}, "measured": ["Measured on MgO (magnesia, Fm-3m): band gap 7.8 eV.", "Measured on MgO (rock-salt, Fm-3m): band gap 8.0 eV (approximate value).", "Measured on MgO (rocksalt, Fm-3m): band gap 7.5 eV (approximate value).", "Measured on MgO (Fm-3m): band gap 7.7 eV (direct, optical).", "Measured on MgO (rock salt, Fm-3m): band gap 7.7 eV.", "Measured on MgO (Fm-3m): cohesive energy 1000 kJ/mol.", "Measured on MgO (Fm-3m): cohesive energy 1000 kJ/mol, or 5.182 eV per atom (enthalpy of atomization).", "Measured on MgO (periclase, Fm-3m): density 3.58 g/cm³ (298 K).", "Measured on MgO (halite structure, Fm-3m): density 3.581 g/cm³ (calculated from X-ray cell).", "Measured on MgO (periclase, Fm-3m): density 3.6 g/cm³ (298 K).", "Measured on MgO (phase not stated): formation enthalpy -601.7 kJ/mol (298 K, macrocrystalline).", "Measured on MgO (periclase, Fm-3m): formation enthalpy -143.84 kcal/mol.", "Measured on MgO (periclase): formation enthalpy -143.81 kcal/mol, or -3.1181 eV/atom (single crystal, 298.15 K, macrocrystal).", "Measured on MgO (Fm-3m): volume 9.34 Å³/atom (diffraction).", "Measured on MgO (Fm-3m): volume 9.34 Å³/atom (300 K, diffraction).", "Measured on MgO (Fm-3m): volume 9.33 Å³/atom (diffraction)."], "notes_on_the_results": {"notes": ["Through its 4 O, Mg shares an edge with 1 Mg, and corners with 10 Mg (Mg–O–Mg 113 to 114°).", "The crystal lies 140 meV per atom above another structure of this formula, a measured one (COD 9006768) in space group Fm-3m. That structure has a formation energy of −2.973 eV per atom and 9.3 Å³ per atom, and is listed with 2 atoms in its primitive cell. On its own mesh of k-points, that structure's gap is 5.7 eV in r²SCAN.", "No moments survive from a start with parallel spins.", "The band gap is indirect, from a point near k = (0.08, 0.08, 0.03) to Γ. At their nearest, the two edges' k-points lie 0.13 Å⁻¹ apart. The least direct gap lies at Γ. Here k is in the reciprocal axes of the conventional cell."]}, "run_times": {"relaxation_and_ground_state": ["The learned potential PET-MAD, first guess at the structure, which DFT may not use (8 atoms): 10 s on 4 vCPUs (AMD EPYC).", "r²SCAN single point, 2 runs (8 atoms): 5 s (90 k-points, spin-polarised) and 6 s (384 k-points) on 4 vCPUs (AMD EPYC).", "r²SCAN relaxation (8 atoms, 90 k-points, 5 steps): 7 s on 4 vCPUs (Intel Xeon).", "r²SCAN single point with band energies, 3 runs (8 atoms, 90 k-points): from 3 s (bands at 12 k-points) to 6 s (bands at 15 k-points) on 4 vCPUs (AMD EPYC), summing to 15 s.", "Together these used 2.9 vCPU-minutes."]}}